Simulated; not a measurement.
{"formula": "Rb3HgNi2F9", "space_group": "P-3m1", "property": "refractive index and optical absorption", "method": {"name": "r²SCAN+U by independent particles, moved to HSE06's gap, without excitons, local fields, phonons or spin–orbit coupling", "program": "dft", "known_error": "We have no test on magnets, and in our tests on 54 other crystals with direct gaps over 1.2 eV, it missed the refractive index measured below the gap by 3% on average."}, "notes": ["In a magnet one shift for all transitions is crude, and those within an ion's own shell, which colour many such crystals, are missing. If p, d or f levels of Hg form a band edge, spin–orbit coupling mixes them, which can brighten a weak or forbidden transition, though not one that parity forbids, and can shrink the spread between polarisations.", "Spin–orbit coupling, which is left out, narrows the band gap by an estimated 0.06 eV, and may move the onsets by as much.", "The onsets share the error of HSE06's gap. In our tests on 44 magnetic insulators of 3d metals, HSE06 missed the measured gap, mostly an edge of absorption, by 0.7 eV on average, and was usually too wide.", "The remaining notes are on the crystal's structure and ground state.", "In our tests on five chlorides and bromides, the gap in r²SCAN with a U was up to 1.5 eV too narrow. We have tested no fluoride, whose gap may be several eV too narrow.", "r²SCAN+U can choose the wrong magnetic order, or give one to a crystal that really has none."], "values": {"refractive_index_at_long_wavelengths": 1.58, "electronic_permittivity": 2.5, "refractive_index_at_589_nm": 1.6, "birefringence_at_long_wavelengths": 0.004, "birefringence_at_589_nm": 0.004, "abbe_number": 48, "onset_of_direct_absorption_at_1_per_μm_eV": 4.75, "onset_above_band_gap_eV": 0.23, "onset_of_direct_absorption_at_10_per_μm_eV": 5.25, "direct_absorption_at_589_nm_per_μm": 0, "efficiency_of_an_ideal_solar_cell_0.5_μm_thick_by_direct_absorption_percent": 0.0}, "structure": {"cell": {"a": 5.948, "c": 7.353}, "sites": [["Rb", "1a", 0, 0, 0], ["Rb", "2d", "1/3", "2/3", 0.3297], ["Hg", "1b", 0, 0, 0.5], ["Ni", "2d", "1/3", "2/3", 0.8482], ["F", "3e", 0.5, 0, 0], ["F", "6i", 0.1773, 0.8227, 0.6857]], "relaxed_in": "r²SCAN+U (U = 2.4 eV on Ni)", "starting_structure": "a calculated one from the Alexandria database"}, "ground_state": {"method": "r²SCAN+U", "program": "dft", "energy_above_hull_meV_per_atom": 2, "magnetic_order": "antiferromagnetic"}, "notes_on_the_results": {"notes": ["Every transition is moved up by 1.14 eV, which makes the least direct gap 4.53 eV, as in HSE06. That is also its band gap, to within 0.02 eV.", "The transition across r²SCAN+U's least direct gap, at Γ, is weak: its Kane energy 2|p|²/m is 0.15 eV, as a mean over polarisations (0.23 across c and 0.00 along c). That is summed over the 2 transitions within about 0.03 eV of the lowest. The first transition at that point whose mean Kane energy is 1 eV or more lies 1.63 eV higher.", "Some polarisation reaches 1 per μm at 4.69 eV, and at 4.99 eV all of them do, a spread of 0.29 eV. By axis, it is first reached at 4.69 eV across c and 4.99 eV along c.", "Up to 12 eV, the mean ε₂, smoothed by 0.1 eV, has 5 peaks, of which the lowest in energy and the most prominent are 0.52 at 5.2 eV, 2.0 at 6.5 eV, 1.3 at 8.6 eV and 1.4 at 10.2 eV."]}, "run_times": {"this_property": ["HSE06 single point with band energies (15 atoms, 36 k-points, bands at 3 k-points, spin-polarised): 64 s on 16 vCPUs (Intel Xeon).", "r²SCAN+U single point with independent-particle optics (15 atoms, 240 k-points, 131 bands, k·p interpolation between the k-points, spin-polarised): 66 s on 16 vCPUs (Intel Xeon).", "r²SCAN+U single point with independent-particle optics (15 atoms, 240 k-points, 1 k-point for the optics, 35 empty bands, spin-polarised): 35 s on 16 vCPUs (Intel Xeon).", "Together these used 44 vCPU-minutes."]}}